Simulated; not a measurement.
{"formula": "Mg3Ag4Al2", "space_group": "C2/m", "property": "Bader charges", "method": {"name": "r²SCAN, with Bader's analysis of the density", "program": "our DFT code", "known_error": "In our tests on over 100 crystals, our DFT code's and VASP's mean charges of an element differed by 0.01 e in the median, and by about 0.3 e at most, in perchlorates, where our DFT code's match a calculation with all the electrons."}, "notes": ["Sites are numbered by element in the order of the structure's list, and are given only where an element's atoms differ by 0.05 e or more.", "A Bader charge is not an oxidation state: in a salt it's usually smaller, and in an alloy it also counts how the atoms share the space.", "Our own script averages the atoms' charges, and gives any maximum of the density on a bond between two like atoms of a non-metal or metalloid to those atoms.", "Electrons between the atoms, as in an electride, count as an atom's unless the density has a maximum there."], "values": {"mean_charges_e": {"Mg": 1.57, "Ag": -1.47, "Al": 0.59}, "charges_of_unlike_sites_e": {"Ag1": -1.62, "Ag2": -1.33}, "mean_basin_volumes_Å3": {"Mg": 6.3, "Ag": 27.6, "Al": 15.8}}, "structure": {"cell": {"a": 10.078, "b": 4.546, "c": 8.486, "beta": 124.12}, "sites": [["Mg", "2a", 0, 0, 0], ["Mg", "4i", 0.3388, 0, 0.3241], ["Ag", "4i", 0.0552, 0, 0.3814], ["Ag", "4i", 0.2951, 0, 0.9475], ["Al", "4i", 0.3726, 0, 0.7029]], "relaxed_in": "r²SCAN", "starting_structure": "a calculated one from the Alexandria database"}, "ground_state": {"method": "r²SCAN", "program": "our DFT code", "energy_above_hull_meV_per_atom": 62, "magnetic_order": "none"}, "notes_on_the_results": {"notes": ["The remaining notes are on the crystal's structure and ground state.", "Another structure of this formula, one from Alexandria in space group C2/m too but with its atoms arranged differently, lies 31 meV per atom below the crystal."]}, "run_times": {"this_property": ["Our DFT code, r²SCAN single point with Bader charges (9 atoms, 576 k-points): 11 s on 16 vCPUs (AMD EPYC)."]}}